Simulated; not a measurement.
{"formula": "Ti5VGa6", "space_group": "Immm", "property": "plasma frequency and Fermi velocity", "method": {"name": "r²SCAN", "program": "The DFT code and BoltzTraP2 26.3.1", "known_error": "In our tests on 28 metals, its plasma frequencies missed the measured ones by 13% in the median and were mostly too high, most of all in the magnets Fe and FeSn, at 1.7 and 2.6 times the measured."}, "notes": ["BoltzTraP2 interpolated the bands from 1734 irreducible k-points. The sums over the Fermi surface are at 300 K, without spin–orbit coupling. The plasma frequency is Drude's, unscreened. All electrons are taken to have one mean free path λ, which isn't calculated. Correlations that make electrons heavier are left out.", "These are the figures of the magnetic order that is given, and can change much with that order.", "The remaining notes are on the crystal's structure and ground state.", "r²SCAN can give a metal moments that are too large, or that the real one lacks, and can choose the wrong order."], "values": {"plasma_frequency_eV": 3.22, "rms_fermi_velocity_1e5_m_per_s": 3.56, "resistivity_times_mean_free_path_1e-16_ohm_m2": 18.2, "lowest_plasma_frequency_eV": 2.64, "highest_plasma_frequency_eV": 3.66, "resistivity_times_mean_free_path_along_best_axis_1e-16_ohm_m2": 14.3, "resistivity_times_mean_free_path_along_worst_axis_1e-16_ohm_m2": 25.6}, "structure": {"cell": {"a": 3.93, "b": 7.917, "c": 11.738}, "sites": [["Ti", "2a", 0, 0, 0], ["Ti", "4i", 0, 0, 0.3372], ["Ti", "4j", 0.5, 0, 0.1668], ["V", "2d", 0.5, 0, 0.5], ["Ga", "4h", 0, 0.2484, 0.5], ["Ga", "8l", 0, 0.2506, 0.1657]], "relaxed_in": "r²SCAN", "starting_structure": "a calculated one from the Alexandria database"}, "ground_state": {"method": "r²SCAN", "program": "dft", "energy_above_hull_meV_per_atom": 7, "magnetic_order": "antiferromagnetic"}, "notes_on_the_results": {"notes": ["The plasma frequency is 3.66 eV along a, 3.29 along c and 2.64 along b, with a root mean square of 3.22. On their own k-mesh, these sums have 0.48 states per eV and atom at the Fermi level.", "The resistivity times λ is 14.3 × 10⁻¹⁶ Ω m² along a, 17.8 along c and 25.6 along b, with a harmonic mean of 18.2."]}, "run_times": {"this_property": ["r²SCAN single point with band energies, 13 runs (24 atoms, 270 k-points, spin-polarised): from 29 s (bands at 50 k-points) to 2.7 min (bands at 320 k-points) on 16 vCPUs (AMD EPYC), summing to 25 min.", "BoltzTraP2, band interpolation and Boltzmann transport, 5 runs (24 atoms, 28 bands): from 7 s (50 irreducible k-points) to 28 s (1,734 irreducible k-points) on 4 vCPUs (AMD EPYC), summing to 63 s.", "Together these used 6.8 vCPU-hours."]}}